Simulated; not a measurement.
{"series": "Core levels after adsorption of SiHMe3 on hydroxylated HfO₂", "what_changes": "its form and face", "about": "These values are gathered from the members' own records, and the series may have further members that aren't given here. A pair of members is compared in the methods that have both. The methods disagree on it if two put it in opposite orders, each by more than any stated margin, and it's otherwise too close to tell if one is within that margin. Signs are counted likewise. A percentage is null where the mean size is within the margin. Agreement between methods doesn't show that they're right.", "quantities": [{"quantity": "Si 2p3/2 binding energy from the clean face's vacuum level, in eV", "methods_and_checks": ["Plane-wave PAW DFT in VASP 6.6.1, as the difference of total energies with and without a core hole, corrected on a surface for the hole's periodic images. Each functional takes the same structure, which r²SCAN+rVV10 in our DFT code relaxed, mostly from a learned potential's proposal. Each element's binding energies are tied to one measured line, so the functionals' agreement on their size shows little, and it's their changes between members that test them. The runs have a frozen core, and on our test molecules r²SCAN's 2p shifts of Al, Si, P and S were on average 6 to 7% larger than all-electron PySCF's, by up to 0.6 eV, and some metals' were off by as large a share or more. A small shift whose initial- and final-state parts nearly cancel can be off by a larger one. A member with unlike atoms of an element gives the sort that its note names. Unless the quantity names an element, that atom can be of another element from one member to the next, as the one that binds comes first. Outside metals each face has its own zero, its vacuum level, so a change of binding energy between faces includes that of their potentials, and spectra wouldn't show it as it stands. Members can differ in their site and coverage, and their own records have the known errors."], "members": [{"member": "hydroxylated monoclinic HfO₂(-111), with 2.3 terminal OH and 2.3 bridging OH per nm²", "note": "2p3/2 of Si in SiHMe3, bonded to H and 3 C; its sort is unchecked against measurements", "r²SCAN": 105.78, "HSE06": 105.83, "PBEsol": 105.72}, {"member": "amorphous HfO₂ with 6.7 OH per nm²", "note": "2p3/2 of Si in SiHMe3, bonded to H and 3 C; its sort is unchecked against measurements", "r²SCAN": 105.39, "HSE06": 105.45, "PBEsol": 105.32}], "agreement": {"margin": 0.1, "all methods": {"on_each_member's_sign": {"agree": 2, "disagree": 0}, "on_each_pair's_order": {"agree": 1, "disagree": 0}}, "HSE06 against r²SCAN": {"on_each_member's_sign": {"agree": 2, "disagree": 0}, "on_each_pair's_order": {"agree": 1, "disagree": 0}, "mean_difference": 0.055, "mean_absolute_difference_as_percent_of_the_mean_size": 0.1, "mean_absolute_difference_in_changes_between_members_as_percent_of_their_mean_size": 2.6}, "PBEsol against r²SCAN": {"on_each_member's_sign": {"agree": 2, "disagree": 0}, "on_each_pair's_order": {"agree": 1, "disagree": 0}, "mean_difference": -0.065, "mean_absolute_difference_as_percent_of_the_mean_size": 0.1, "mean_absolute_difference_in_changes_between_members_as_percent_of_their_mean_size": 2.6}}}, {"quantity": "shift from free SiHMe3's Si bonded to H and 3 C, in eV", "methods_and_checks": ["Plane-wave PAW DFT in VASP 6.6.1, as the difference of total energies with and without a core hole, corrected on a surface for the hole's periodic images. Each functional takes the same structure, which r²SCAN+rVV10 in our DFT code relaxed, mostly from a learned potential's proposal. Each element's binding energies are tied to one measured line, so the functionals' agreement on their size shows little, and it's their changes between members that test them. The runs have a frozen core, and on our test molecules r²SCAN's 2p shifts of Al, Si, P and S were on average 6 to 7% larger than all-electron PySCF's, by up to 0.6 eV, and some metals' were off by as large a share or more. A small shift whose initial- and final-state parts nearly cancel can be off by a larger one. A member with unlike atoms of an element gives the sort that its note names. Unless the quantity names an element, that atom can be of another element from one member to the next, as the one that binds comes first. Outside metals each face has its own zero, its vacuum level, so a change of binding energy between faces includes that of their potentials, and spectra wouldn't show it as it stands. Members can differ in their site and coverage, and their own records have the known errors."], "members": [{"member": "hydroxylated monoclinic HfO₂(-111), with 2.3 terminal OH and 2.3 bridging OH per nm²", "note": "2p3/2 of Si in SiHMe3, bonded to H and 3 C; counted from free SiHMe3's Si bonded to H and 3 C; its sort is unchecked against measurements", "r²SCAN": -0.19, "HSE06": -0.16, "PBEsol": -0.27}, {"member": "amorphous HfO₂ with 6.7 OH per nm²", "note": "2p3/2 of Si in SiHMe3, bonded to H and 3 C; counted from free SiHMe3's Si bonded to H and 3 C; its sort is unchecked against measurements", "r²SCAN": -0.57, "HSE06": -0.54, "PBEsol": -0.67}], "agreement": {"margin": 0.1, "all methods": {"on_each_member's_sign": {"agree": 2, "disagree": 0}, "on_each_pair's_order": {"agree": 1, "disagree": 0}}, "HSE06 against r²SCAN": {"on_each_member's_sign": {"agree": 2, "disagree": 0}, "on_each_pair's_order": {"agree": 1, "disagree": 0}, "mean_difference": 0.03, "mean_absolute_difference_as_percent_of_the_mean_size": 7.9, "mean_absolute_difference_in_changes_between_members_as_percent_of_their_mean_size": 0.0}, "PBEsol against r²SCAN": {"on_each_member's_sign": {"agree": 2, "disagree": 0}, "on_each_pair's_order": {"agree": 1, "disagree": 0}, "mean_difference": -0.09, "mean_absolute_difference_as_percent_of_the_mean_size": 23.7, "mean_absolute_difference_in_changes_between_members_as_percent_of_their_mean_size": 5.3}}}, {"quantity": "C 1s binding energy from the clean face's vacuum level, in eV", "methods_and_checks": ["Plane-wave PAW DFT in VASP 6.6.1, as the difference of total energies with and without a core hole, corrected on a surface for the hole's periodic images. Each functional takes the same structure, which r²SCAN+rVV10 in our DFT code relaxed, mostly from a learned potential's proposal. Each element's binding energies are tied to one measured line, so the functionals' agreement on their size shows little, and it's their changes between members that test them. The runs have a frozen core, and on our test molecules r²SCAN's 2p shifts of Al, Si, P and S were on average 6 to 7% larger than all-electron PySCF's, by up to 0.6 eV, and some metals' were off by as large a share or more. A small shift whose initial- and final-state parts nearly cancel can be off by a larger one. A member with unlike atoms of an element gives the sort that its note names. Unless the quantity names an element, that atom can be of another element from one member to the next, as the one that binds comes first. Outside metals each face has its own zero, its vacuum level, so a change of binding energy between faces includes that of their potentials, and spectra wouldn't show it as it stands. Members can differ in their site and coverage, and their own records have the known errors."], "members": [{"member": "hydroxylated monoclinic HfO₂(-111), with 2.3 terminal OH and 2.3 bridging OH per nm²", "note": "1s of C in SiHMe3, bonded to 3 H and Si; its sort is unchecked against measurements", "r²SCAN": 289.59, "HSE06": 289.62, "PBEsol": 289.6}, {"member": "amorphous HfO₂ with 6.7 OH per nm²", "note": "1s of C in SiHMe3, bonded to 3 H and Si; its sort is unchecked against measurements", "r²SCAN": 289.06, "HSE06": 289.11, "PBEsol": 289.04}], "agreement": {"margin": 0.1, "all methods": {"on_each_member's_sign": {"agree": 2, "disagree": 0}, "on_each_pair's_order": {"agree": 1, "disagree": 0}}, "HSE06 against r²SCAN": {"on_each_member's_sign": {"agree": 2, "disagree": 0}, "on_each_pair's_order": {"agree": 1, "disagree": 0}, "mean_difference": 0.04, "mean_absolute_difference_as_percent_of_the_mean_size": 0.0, "mean_absolute_difference_in_changes_between_members_as_percent_of_their_mean_size": 3.8}, "PBEsol against r²SCAN": {"on_each_member's_sign": {"agree": 2, "disagree": 0}, "on_each_pair's_order": {"agree": 1, "disagree": 0}, "mean_difference": -0.005, "mean_absolute_difference_as_percent_of_the_mean_size": 0.0, "mean_absolute_difference_in_changes_between_members_as_percent_of_their_mean_size": 5.7}}}, {"quantity": "shift from free SiHMe3's C bonded to 3 H and Si, in eV", "methods_and_checks": ["Plane-wave PAW DFT in VASP 6.6.1, as the difference of total energies with and without a core hole, corrected on a surface for the hole's periodic images. Each functional takes the same structure, which r²SCAN+rVV10 in our DFT code relaxed, mostly from a learned potential's proposal. Each element's binding energies are tied to one measured line, so the functionals' agreement on their size shows little, and it's their changes between members that test them. The runs have a frozen core, and on our test molecules r²SCAN's 2p shifts of Al, Si, P and S were on average 6 to 7% larger than all-electron PySCF's, by up to 0.6 eV, and some metals' were off by as large a share or more. A small shift whose initial- and final-state parts nearly cancel can be off by a larger one. A member with unlike atoms of an element gives the sort that its note names. Unless the quantity names an element, that atom can be of another element from one member to the next, as the one that binds comes first. Outside metals each face has its own zero, its vacuum level, so a change of binding energy between faces includes that of their potentials, and spectra wouldn't show it as it stands. Members can differ in their site and coverage, and their own records have the known errors."], "members": [{"member": "hydroxylated monoclinic HfO₂(-111), with 2.3 terminal OH and 2.3 bridging OH per nm²", "note": "1s of C in SiHMe3, bonded to 3 H and Si; counted from free SiHMe3's C bonded to 3 H and Si; its sort is unchecked against measurements", "r²SCAN": -0.33, "HSE06": -0.31, "PBEsol": -0.38}, {"member": "amorphous HfO₂ with 6.7 OH per nm²", "note": "1s of C in SiHMe3, bonded to 3 H and Si; counted from free SiHMe3's C bonded to 3 H and Si; its sort is unchecked against measurements", "r²SCAN": -0.86, "HSE06": -0.83, "PBEsol": -0.95}], "agreement": {"margin": 0.1, "all methods": {"on_each_member's_sign": {"agree": 2, "disagree": 0}, "on_each_pair's_order": {"agree": 1, "disagree": 0}}, "HSE06 against r²SCAN": {"on_each_member's_sign": {"agree": 2, "disagree": 0}, "on_each_pair's_order": {"agree": 1, "disagree": 0}, "mean_difference": 0.025, "mean_absolute_difference_as_percent_of_the_mean_size": 4.2, "mean_absolute_difference_in_changes_between_members_as_percent_of_their_mean_size": 1.9}, "PBEsol against r²SCAN": {"on_each_member's_sign": {"agree": 2, "disagree": 0}, "on_each_pair's_order": {"agree": 1, "disagree": 0}, "mean_difference": -0.07, "mean_absolute_difference_as_percent_of_the_mean_size": 11.8, "mean_absolute_difference_in_changes_between_members_as_percent_of_their_mean_size": 7.5}}}, {"quantity": "shift from the substrate's own line, of a surface atom that the species has changed, in eV", "methods_and_checks": ["Plane-wave PAW DFT in VASP 6.6.1, as the difference of total energies with and without a core hole, corrected on a surface for the hole's periodic images. Each functional takes the same structure, which r²SCAN+rVV10 in our DFT code relaxed, mostly from a learned potential's proposal. Each element's binding energies are tied to one measured line, so the functionals' agreement on their size shows little, and it's their changes between members that test them. The runs have a frozen core, and on our test molecules r²SCAN's 2p shifts of Al, Si, P and S were on average 6 to 7% larger than all-electron PySCF's, by up to 0.6 eV, and some metals' were off by as large a share or more. A small shift whose initial- and final-state parts nearly cancel can be off by a larger one. A member with unlike atoms of an element gives the sort that its note names. Unless the quantity names an element, that atom can be of another element from one member to the next, as the one that binds comes first. Outside metals each face has its own zero, its vacuum level, so a change of binding energy between faces includes that of their potentials, and spectra wouldn't show it as it stands. Members can differ in their site and coverage, and their own records have the known errors."], "members": [{"member": "hydroxylated monoclinic HfO₂(-111), with 2.3 terminal OH and 2.3 bridging OH per nm²", "note": "4f7/2 of surface Hf bonded to 6 O and H; its sort is unchecked against measurements", "r²SCAN": 0.19, "HSE06": 0.22, "PBEsol": 0.17}, {"member": "amorphous HfO₂ with 6.7 OH per nm²", "note": "4f7/2 of surface Hf bonded to 6 O and H; its sort is unchecked against measurements", "r²SCAN": 0.21, "HSE06": 0.22, "PBEsol": 0.19}], "agreement": {"margin": 0.1, "all methods": {"on_each_member's_sign": {"agree": 2, "disagree": 0}, "on_each_pair's_order": {"agree": 0, "disagree": 0, "too_close_to_tell": 1}}, "HSE06 against r²SCAN": {"on_each_member's_sign": {"agree": 2, "disagree": 0}, "on_each_pair's_order": {"agree": 0, "disagree": 0, "too_close_to_tell": 1}, "mean_difference": 0.02, "mean_absolute_difference_as_percent_of_the_mean_size": 10.0, "mean_absolute_difference_in_changes_between_members_as_percent_of_their_mean_size": null}, "PBEsol against r²SCAN": {"on_each_member's_sign": {"agree": 2, "disagree": 0}, "on_each_pair's_order": {"agree": 0, "disagree": 0, "too_close_to_tell": 1}, "mean_difference": -0.02, "mean_absolute_difference_as_percent_of_the_mean_size": 10.0, "mean_absolute_difference_in_changes_between_members_as_percent_of_their_mean_size": null}}}]}